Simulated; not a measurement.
{"formula": "UP2S7", "space_group": "Fddd", "property": "surface energy and band edges", "of": {"face": "(0 0 1)", "terminations": ["2 S, with 2 P at 0.23 Å beneath it as cut", "2 S, with 2 S at 1.46 Å and 2 P at 1.70 Å beneath it as cut"]}, "method": {"name": "r²SCAN+rVV10 on a slab, with HSE06 for the band edges that are marked so", "program": "dft"}, "notes": ["The cut breaks 3.0 P–S (2.12 Å) bonds per nm², for the two new faces together.", "The slab's two sides differ, so its energy and stress are their means, and any pair of numbers is in the order of the terminations.", "The slab is bare and stoichiometric. A learned potential (PET-OMat) chose its cut and starting positions, from which r²SCAN+rVV10 relaxed it, with its middle held.", "The values leave out spin–orbit coupling.", "The remaining notes are on the crystal's structure and ground state.", "A partly filled 5f shell has several states in r²SCAN, and a calculation can end in one that is up to 0.1 eV per atom above the lowest, with another gap and another ranking of the magnetic orders.", "The ground state's moments on uranium are the spins alone, without the orbital moments that spin–orbit coupling brings. The real moments on uranium, and their order, may be quite different, or they may vanish.", "r²SCAN puts the filled 5f levels of uranium too high and the empty ones too low, so the real gap may be much wider than r²SCAN's.", "With spin–orbit coupling a gap in r²SCAN+rVV10 is usually too narrow, so it needn't be nearer the real one than the gap without.", "r²SCAN+rVV10 can choose the wrong magnetic order, or give one to a crystal that really has none."], "caution": "Some of these results are doubtful; see the notes after them.", "values": {"mean_surface_energy_J_per_m2": null, "ionisation_energy_eV": null, "electron_affinity_eV": null}, "structure": {"origin_choice": 2, "cell": {"a": 8.973, "b": 15.101, "c": 30.355}, "sites": [["U", "16g", 0.125, 0.125, 0.0137], ["P", "32h", 0.1166, 0.3188, 0.0692], ["S", "16f", 0.125, 0.4027, 0.125], ["S", "32h", 0.0352, 0.2773, 0.4232], ["S", "32h", 0.0662, 0.0063, 0.9431], ["S", "32h", 0.0879, 0.3427, 0.73]], "relaxed_in": "r²SCAN+rVV10", "starting_structure": "a measured one from the Crystallography Open Database", "slab": {"atoms": 80, "thickness_A": 30.4, "surface_cell": {"a": 8.78, "b": 8.78, "gamma": 118.6}}}, "ground_state": {"method": "r²SCAN+rVV10", "program": "dft", "energy_above_hull_meV_per_atom": 0, "magnetic_order": "ferromagnetic", "kind_of_order_is_decided_in_this_method": false}, "notes_on_the_results": {"notes": ["The slab, or the cell that it's set against, may not have kept the crystal's state of spins and orbitals. So its figures are unreliable, and none is given as a value.", "The remaining notes are on the crystal's structure and ground state.", "The magnetic order is undecided, since the lowest states are too close to rank with confidence.", "The gap depends on the order: in r²SCAN+rVV10 and on the same k-points, another state, with opposed spins and no net moment, has a gap that is 0.07 eV wider.", "The ground state's band edges weren't searched for again with spin–orbit coupling, so its gap with that may be too wide."], "on_the_method": {"known_error": "None applies, since it gives no value."}}, "run_times": {"this_property": ["The learned potential PET-OMat, first guess at the structure, which DFT may not use (40 atoms): 9 s on 4 vCPUs (Intel Xeon).", "The learned potential PET-OMat, screening and relaxations of candidate slabs, 4 runs: from 1.9 min (at most 96 atoms, 1 face) to 17 min (at most 200 atoms, 9 faces) on 16 vCPUs, summing to 24 min.", "r²SCAN+rVV10 relaxation in a fixed cell, 12 runs (spin-polarised, cell with vacuum): from 1.8 min (40 atoms, 9 k-points, 8 steps) to 30 min (120 atoms, 6 k-points, 11 steps) on 16 vCPUs, summing to 1.9 h.", "r²SCAN+rVV10 single point, 21 runs (spin-polarised): from 42 s (40 atoms, 4 k-points, cell with vacuum) to 14 min (120 atoms, 8 k-points, cell with vacuum) on 16 vCPUs, summing to 71 min.", "r²SCAN+rVV10 single point with band energies, 7 runs (spin-polarised): from 16 s (40 atoms, 9 k-points, bands at 1 k-point) to 21 min (120 atoms, 8 k-points, bands at 17 k-points, cell with vacuum) on 16 vCPUs, summing to 53 min.", "HSE06 single point, with its SCF unconverged, 4 runs (spin-polarised): from 4.3 min (40 atoms, 9 k-points) to 36 min (80 atoms, 4 k-points, cell with vacuum) on 32 vCPUs (Intel Xeon), summing to 88 min.", "HSE06 single point, with its SCF unconverged (40 atoms, 4 k-points, spin-polarised, cell with vacuum): 7.3 min on 16 vCPUs (Intel Xeon).", "HSE06 single point, 3 runs (spin-polarised): from 11 min (40 atoms, 9 k-points) to 4.8 h (80 atoms, 2 k-points, cell with vacuum) on 32 vCPUs, summing to 5.2 h.", "HSE06 single point, 2 runs (40 atoms, 4 k-points, spin-polarised, cell with vacuum): 2.6 to 3.5 h each on 16 vCPUs (Intel Xeon).", "PBEsol+U single point, 2 runs (40 atoms, 3 k-points, spin-polarised): 27 to 81 s each on 4 vCPUs (AMD EPYC).", "PBEsol+U search for the lowest filling of the orbitals (40 atoms, 3 k-points, spin-polarised, light settings): 4.3 min on 4 vCPUs (AMD EPYC).", "HSE06 single point, out of memory, 2 runs (80 atoms, 4 k-points, spin-polarised, cell with vacuum): 15 to 36 s each on 16 vCPUs (Intel Xeon).", "Together these used 384 vCPU-hours.", "These runs were for 6 cuts of its faces together."]}}